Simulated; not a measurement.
{"formula": "Sc3CuS", "space_group": "Cmcm", "property": "electric field gradients and quadrupole couplings", "method": {"name": "r²SCAN", "program": "dft", "known_error": "In our tests on 74 crystals, none a known magnet or with a U, 83 quadrupole couplings lay typically 10% from the measured ones, but small ones can be far off, and in four salts with nearly degenerate d orbitals Fe's Mössbauer splittings were mostly 1.6 to 3 times too large."}, "notes": ["The gradients are for atoms at rest. Vzz is the tensor's principal value of largest size. A coupling is the size of eQVzz/h, for the isotope's tabulated quadrupole moment Q (Stone, IAEA, INDC(NDS)-0833, 2021). A site's number counts its element's sites in the structure's order.", "The gradients are those of the magnetic state, whose order, uneven filling of the orbitals or slight distortion can give a site a gradient or an asymmetry that the structure's symmetry forbids. Where it makes a site's atoms differ, the largest is given. An NQR line leaves out the hyperfine field of that order, which would split it."], "caution": "Some of these results are doubtful; see the notes after them.", "values": {"sites": {"Sc1": {"Vzz_1e21_V_per_m2": -1.76, "asymmetry": 0.45, "isotope": "45Sc", "quadrupole_coupling_size_MHz": 9.36, "highest_NQR_line_MHz": 1.96}, "Sc2": {"Vzz_1e21_V_per_m2": -1.57, "asymmetry": 0.76, "isotope": "45Sc", "quadrupole_coupling_size_MHz": 8.35, "highest_NQR_line_MHz": 1.68}, "Cu": {"Vzz_1e21_V_per_m2": -4.61, "asymmetry": 0.42, "Vzz_axis": "along c", "isotope": "63Cu", "quadrupole_coupling_size_MHz": 24.5, "highest_NQR_line_MHz": 12.6}, "S": {"Vzz_1e21_V_per_m2": -0.48, "asymmetry": 0.01, "isotope": "33S", "quadrupole_coupling_size_MHz": 0.802, "highest_NQR_line_MHz": 0.401}}}, "structure": {"cell": {"a": 3.556, "b": 11.637, "c": 9.402}, "sites": [["Sc", "4c", 0, 0.0771, 0.25], ["Sc", "8f", 0, 0.3546, 0.0723], ["Cu", "4c", 0, 0.7486, 0.25], ["S", "4a", 0, 0, 0]], "relaxed_in": "r²SCAN", "starting_structure": "a calculated one from the Open Quantum Materials Database"}, "ground_state": {"method": "r²SCAN", "program": "dft", "energy_above_hull_meV_per_atom": 33, "magnetic_order": "antiferromagnetic", "kind_of_order_is_decided_in_this_method": false}, "notes_on_the_results": {"notes": ["By Löwdin's projections, Cu's d orbitals hold 9.66 electrons, and dxy + dx²−y² − (dxz + dyz)/2 − dz² is 0.00, with z along the axis of Vzz. These counts move charge from anions to cations, so they compare only between sites with like neighbours, and to about 0.03 electron. A positive imbalance makes Vzz more positive, but uneven p orbitals, which aren't counted, often outweigh it.", "At Sc1, Sc2 and S, a coarser mesh of k-points may change the gradient by up to a quarter, or by 0.04 × 10²¹ V/m² where it is small.", "The remaining notes are on the crystal's structure and ground state.", "The magnetic order is undecided, since the lowest states are too close to rank with confidence. Only some starts reach its moments, and DFT often gives such a metal moments that the real one lacks, so this one's may not be real."]}, "run_times": {"this_property": ["r²SCAN single point with electric field gradients, 2 runs (10 atoms, spin-polarised): 2.0 min (960 k-points) and 3.6 min (2,304 k-points) on 16 vCPUs (AMD EPYC).", "r²SCAN single point (10 atoms, 450 k-points, spin-polarised): 87 s on 16 vCPUs (AMD EPYC).", "Together these used 1.9 vCPU-hours."]}}